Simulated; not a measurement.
{"formula": "SrPuIrO6", "space_group": "P-31c", "property": "Mössbauer parameters", "of": {"nucleus": "193Ir"}, "method": {"name": "r²SCAN", "program": "dft", "known_error": "These runs use the DFT code's usual PAW data, as the ground state did."}, "notes": ["The hyperfine field rests on the calculated magnetic order, leaves out its orbital and dipolar parts, which can be as large, and isn't given as a value. It has hardly been tested at this nucleus, and may be several times off.", "Spin–orbit coupling is left out, which can move the gradients at and beside Pu and Ir. In our tests it moved some heavy elements' by next to nothing, and Bi's in Bi₂Se₃ by over half.", "The gradients are those of the magnetic state, whose order, uneven filling of the orbitals or slight distortion can give a site a gradient or an asymmetry that the structure's symmetry forbids.", "The gradient at Ir depends on how its open d shell is filled, which spin–orbit coupling, left out here, can change. In our tests on four salts of Fe with nearly degenerate d orbitals, the splittings were mostly 1.6 to 3 times too large.", "The remaining notes are on the crystal's structure and ground state.", "The magnetic orders were compared without spin–orbit coupling, which is strong on Ir, and can change which is lowest.", "r²SCAN+U can choose the wrong magnetic order, or give one to a crystal that really has none."], "caution": "The crystal's structure or ground state is in some doubt; see the notes after the results.", "values": {"sites": {"Ir": {"isomer_shift_mm_per_s": -0.09, "quadrupole_splitting_mm_per_s": 3.66, "Vzz_1e21_V_per_m2": 22.2, "asymmetry": 0.64, "Vzz_axis": "at 19° to its shortest bond (to O)", "contact_hyperfine_field_T": null}}}, "structure": {"cell": {"a": 5.433, "c": 10.694}, "sites": [["Sr", "2b", 0, 0, 0], ["Pu", "2c", "1/3", "2/3", 0.25], ["Ir", "2d", "2/3", "1/3", 0.25], ["O", "12i", 0.026, 0.3765, 0.6469]], "relaxed_in": "r²SCAN+U (U = 1 eV on Pu)", "starting_structure": "a calculated one from the Alexandria database"}, "ground_state": {"method": "r²SCAN+U", "program": "dft", "energy_above_hull_meV_per_atom": 83, "magnetic_order": "antiferromagnetic", "kind_of_order_is_decided_in_this_method": false}, "notes_on_the_results": {"notes": ["The parameters are for atoms at rest. Velocities are for the γ ray of 73 keV. They are calculated without the U, on the structure and in the magnetic order that r²SCAN+U gave. The splitting has the sign of eQVzz, for the ground level's tabulated quadrupole moment Q of +751 mb (Stone, IAEA, INDC(NDS)-0833, 2021).", "At Ir the calculation gives a contact hyperfine field of size 59.8 T.", "By Löwdin's projections in the DFT code, Ir's d orbitals hold 6.74 electrons, and dxy + dx²−y² − (dxz + dyz)/2 − dz² is +0.40, with z along the axis of Vzz. These counts move charge from anions to cations, so they compare only between sites with like neighbours, and to about 0.03 electron. A positive imbalance makes Vzz more positive, but uneven p orbitals, which aren't counted, often outweigh it.", "The isomer shift is against Ir metal, from the density at the nucleus by a straight line that is fitted to the measured shifts of 7 sites. So few sites make the known error itself unsure, and five of them are complex ions, which we calculated in salts of our own choice.", "The remaining notes are on the crystal's structure and ground state.", "The ground state's moments on plutonium are the spins alone, without the orbital moments that spin–orbit coupling brings. The real moments on plutonium, and their order, may be quite different, or they may vanish.", "In its magnetic order, a distortion strains the crystal by up to 0.7% and shifts atoms by up to 0.04 Å, which is averaged out in the structure that is given.", "The electrons with a U may settle in several states, and this is the lowest that a search found in this cell.", "The crystal has moments on Ir, which has no U, and in our tests on such compounds the gap in r²SCAN+U was typically a third of HSE06's.", "We don't give the band gap with spin–orbit coupling, which is in doubt."]}, "run_times": {"this_property": ["r²SCAN single point with electric field gradients (36 atoms, 72 k-points, spin-polarised): 2.1 min on 16 vCPUs (Intel Xeon).", "r²SCAN single point, 3 runs (36 atoms, spin-polarised): from 92 s (20 k-points) to 3.9 min (72 k-points) on 16 vCPUs (Intel Xeon), summing to 9.0 min.", "Together these used 3.0 vCPU-hours."]}}